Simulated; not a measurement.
{"formula": "HfS2", "space_group": "P6_3/mmc", "property": "point defect", "of": {"defect": "Ce on Hf's site"}, "method": {"name": "HSE06 supercell at one k-point, with the atoms held where r²SCAN+rVV10 left them after a search in PBEsol, and corrected for its size", "program": "VASP 6.6.1, with our DFT code for the band gap and the permittivities, and pydefect 0.10.1 for the correction", "known_error": "Levels of a 4f shell weren't checked against measurement, but in r²SCAN Eu's lay 1.1 and 2.9 eV nearer the valence band, in two crystals, than an empirical model of spectra puts them."}, "notes": ["Charges from +2 to −2 were calculated, in a supercell of 54 atoms whose images lie 10.9 Å apart. There, at one mean-value k-point, away from Γ, VASP relaxed 14 defect structures with PBEsol, and then, with r²SCAN+rVV10, the best at each charge that the defect held. A relaxation stops, often at its first step in the second functional, once it is predicted to gain under 4 meV more in the first or 8 meV in the second, and that gain is counted. One that runs out of steps may have up to 50 meV left. The size correction (after Kumagai and Oba) uses a static permittivity of 4 to 32 by axis.", "Where Ce has a partly filled d or f shell, its levels are less sure, since its structures and spins come from semilocal functionals, and a hybrid too can misplace such a shell. Spin–orbit coupling is left out, though it is strong in the f shell of Ce.", "An electron that might trap itself beside it wasn't sought. Only the nearest neighbours are listed, so longer bonds may be left out.", "The remaining notes are on the crystal's structure and ground state.", "The gap in r²SCAN+rVV10 is typically 20 to 30% too narrow, by our tests."], "caution": "The crystal's structure or ground state is in some doubt; see the notes after the results.", "values": {"host_band_gap_eV": 1.88, "stable_charges": [0, -1], "transition_levels": [{"charges": "0/-1", "above_valence_band_eV": 1.49, "below_conduction_band_eV": 0.39}]}, "structure": {"cell": {"a": 3.63, "c": 12.9}, "sites": [["Hf", "2a", 0, 0, 0], ["S", "4f", "1/3", "2/3", 0.1114]], "relaxed_in": "r²SCAN+rVV10", "starting_structure": "a calculated one from the Alexandria database"}, "ground_state": {"method": "r²SCAN+rVV10", "program": "our DFT code", "energy_above_hull_meV_per_atom": 26, "magnetic_order": "none"}, "notes_on_the_results": {"notes": ["VASP then ran HSE06 on two of the defect's structures and on the perfect cell, with the atoms held. Those are the states that were stable in r²SCAN or might become so, with any other spin that lay lowest in PBEsol but that neither of the two could hold, and the hybrid hasn't tested any other charge. The valence-band top is the perfect cell's highest level, moved by r²SCAN's step from its k-point to the true top, and the gap of 1.9 eV is HSE06's by our DFT code. These values leave out spin–orbit coupling, which narrows the ground state's gap by 0.03 eV.", "As the Fermi level rises through the gap, the defect's charge goes from 0 to −1. (0/−1) lies 1.49 eV above the valence-band top and 0.39 eV below the conduction-band bottom. No positive state was found to be stable in the gap.", "Counting from the valence-band top, the study from r²SCAN+rVV10's energies, in the same gap, has (0/−1) at 1.59 eV.", "At a charge of 0, it has 6 S at 2.67 Å, where Hf had 6 S at 2.54 Å. At a charge of −1, with one unpaired electron and 94% of the atoms' spin on one Ce, it has 6 S at 2.73 Å, where Hf had 6 S at 2.54 Å.", "The remaining notes are on the crystal's structure and ground state.", "The crystal lies 26 meV per atom above another structure of this formula, in space group P-3m1."]}, "run_times": {"this_property": ["Our DFT code, r²SCAN single point, 2 runs (6 atoms): 3 s (98 k-points) and 3 s (300 k-points) on 4 vCPUs (AMD EPYC).", "Our DFT code, r²SCAN single point with band energies, 3 runs (6 atoms): from 4 s (98 k-points, bands at 35 k-points) to 8 s (192 k-points, bands at 4 k-points) on 4 vCPUs (AMD EPYC), summing to 17 s.", "Our DFT code, HSE06 single point with band energies (6 atoms, 192 k-points, bands at 1 k-point): 39 s on 16 vCPUs (AMD EPYC).", "Our DFT code, r²SCAN DFPT Γ-point phonons, permittivity and Born charges with their ground state (6 atoms, 192 k-points, 576-point k-mesh for the density and further k-points of its own for the field's response): 39 s on 16 vCPUs (AMD EPYC).", "pydefect, finite-size charge corrections, 15 runs: 2 to 3 s each on 4 vCPUs, summing to 35 s.", "Its runs, timed or not, include those on the perfect crystal, and the semilocal search for the defect's structures."]}}